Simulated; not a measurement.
{"formula": "AlP", "space_group": "F-43m", "property": "relaxed structure and ground state", "method": {"name": "RPBE", "program": "dft", "in_general": "The crystal is relaxed with density functional theory in a plane-wave PAW code, using RPBE, a GGA functional, with spin. DFT starts from a learned potential's guess (PET-MAD or PET-OMat) where that lies near the starting structure, and from the starting structure too where the guess goes far. A few collinear magnetic orders are tried wherever a moment survives, and the relaxation keeps the starting symmetry unless such an order lowers it. All this is at 0 K, for perfectly ordered crystals, without zero-point energy, spin–orbit coupling, a Hubbard U or long-range dispersion forces."}, "structure": {"cell": {"a": 5.544}, "sites": [["Al", "4a", 0, 0, 0], ["P", "4c", 0.25, 0.25, 0.25]], "relaxed_in": "RPBE", "starting_structure": "a measured one from the Crystallography Open Database", "before_relaxation": {"space_group": "F-43m", "cell": {"a": 5.451}, "sites": [["Al", "4a", 0, 0, 0], ["P", "4c", 0.25, 0.25, 0.25]]}}, "values": {"volume_Å3_per_atom": 21.3, "density_g_per_cm3": 2.26, "formation_energy_eV_per_atom": -0.629, "band_gap_eV": 1.75, "least_direct_gap_eV": 3.06, "magnetic_order": "none"}, "measured": ["Measured at an unlisted temperature: a = 5.451 Å (Wyckoff, Crystal Structures, volume 1, 1963; COD 9008831). That cell is probably in the old kX units, and so may be 0.2% too short. The relaxed volume is 5.2% larger."], "notes_on_the_results": {"notes": ["Relaxed AlP: space group F-43m, 2 atoms in the primitive cell, 21.30 Å³ per atom, 2.26 g/cm³", "Neighbours: Al has 4 P at 2.40 Å [AlP₄ tetrahedron]. P has 4 Al at 2.40 Å. The shortest Al–Al distance is 3.92 Å.", "Formation energy: −0.629 eV per atom, from fcc Al (space group Fm-3m) and black P (space group Cmce; measured enthalpies start from red P or else from white P, which lies higher).", "Magnetism: no moments survive from a start with parallel spins.", "Band gap (RPBE): 1.75 eV, indirect, from Γ to X. The least direct gap is 3.06 eV, at Γ."]}, "run_times": {"this_calculation": ["The learned potential PET-MAD, first guess at the structure, which DFT may not use (2 atoms): 13 s on 4 vCPUs (AMD EPYC).", "RPBE single point, 2 runs (2 atoms): 1 s (6×6×6 k-mesh, spin-polarised) and 1 s (1,024 k-points) on 4 vCPUs (Intel Xeon).", "RPBE relaxation (2 atoms, 6×6×6 k-mesh, 5 steps): 5 s on 4 vCPUs (Intel Xeon).", "RPBE single point with band energies, 4 runs (2 atoms, 6×6×6 k-mesh): from 1 s (bands at 68 k-points) to 2 s (bands at 11 k-points) on 4 vCPUs (Intel Xeon), summing to 6 s.", "Together these used 1.7 vCPU-minutes."]}}